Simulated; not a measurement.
{"formula": "Hf2AuN", "space_group": "Cmcm", "property": "Bader charges", "method": {"name": "r²SCAN, with Bader's analysis of the density", "program": "our DFT code", "known_error": "In our tests on over 100 crystals, our DFT code's and VASP's mean charges of an element differed by 0.01 e in the median, and by about 0.3 e at most, in perchlorates, where our DFT code's match a calculation with all the electrons."}, "notes": ["Sites are numbered by element in the order of the structure's list, and are given only where an element's atoms differ by 0.05 e or more.", "A Bader charge is not an oxidation state: in a salt it's usually smaller, and in an alloy it also counts how the atoms share the space.", "Our own script averages the atoms' charges, and gives any maximum of the density on a bond between two like atoms of a non-metal or metalloid to those atoms.", "Electrons between the atoms, as in an electride, count as an atom's unless the density has a maximum there.", "The values leave out spin–orbit coupling."], "values": {"mean_charges_e": {"Hf": 1.68, "Au": -1.33, "N": -2.02}, "charges_of_unlike_sites_e": {"Hf1": 1.78, "Hf2": 1.57}, "mean_basin_volumes_Å3": {"Hf": 13.5, "Au": 23.2, "N": 11.8}}, "structure": {"cell": {"a": 3.213, "b": 17.059, "c": 4.519}, "sites": [["Hf", "4c", 0, 0.1075, 0.25], ["Hf", "4c", 0, 0.2886, 0.25], ["Au", "4c", 0, 0.4535, 0.25], ["N", "4c", 0, 0.698, 0.25]], "relaxed_in": "r²SCAN", "starting_structure": "a calculated one from the Alexandria database"}, "ground_state": {"method": "r²SCAN", "program": "our DFT code", "energy_above_hull_meV_per_atom": 0, "magnetic_order": "none"}, "run_times": {"this_property": ["Our DFT code, r²SCAN single point with Bader charges (8 atoms, 825 k-points): 42 s on 4 vCPUs (AMD EPYC)."]}}